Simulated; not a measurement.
{"material": "amorphous Ga₀.₅Si₀.₅O₁.₅N₀.₁₇ on GaN", "family": "amorphous insulators on GaN and silicon carbide", "design": {"channel": "GaN", "host": "Si", "guest": "Ga", "share": 0.5, "nitrogen": 0.1}, "what": "one periodic stack of amorphous Ga₀.₅Si₀.₅O₁.₅N₀.₁₇ and GaN(0001), with two interfaces", "formula": "Ga144H18N128O81Si24", "method": "Quenched from the melt with the learned potential PET-MAD, and partly relaxed in r²SCAN with the channel's inner planes held. The barriers use this stack's line-up, HSE06 edges for the channel, and dielectric-dependent PBE0 edges for the vibrating glass. The channel is two mirrored halves, whose backs are capped with hydrogen and face each other across a gap.", "check_against_measurements": {"summary": "Barriers for holes were compared with 18 photoemission values from three groups, mostly of simple oxides on GaN. A change of insulator within one group's values was 0.63 eV off, against 1.03 eV for predicting no change, but among the metal oxides alone it was hardly better than predicting no change. Barriers for electrons failed the same check (1.6 eV off, no better than no change), and oxynitrides, the interface's own dipole and the other properties are unchecked.", "properties": {"barrier for holes": {"bar": "missed, with an error in a change of 0.63 eV, where 0.5 was allowed and predicting no change gives 1.03", "least_change_taken_as_resolved": "0.65 eV"}}, "failed": {"barrier for electrons": "an error in a change of 1.63 eV, against a bar of 0.50 and 1.60 for predicting no change"}}, "known_limit": "Against 12 measured cases on GaN and SiC, ten of this method's conduction edges were within about 0.8 eV, as often high as low. MgO's was about 3 eV too low, and that of an oxide of Al and Ti 1.5 eV too high. So a change in the barrier for electrons between insulators was no better than predicting none.", "caveats": ["By our own rule, a cell is partly crystallised if its cations' strongest Bragg peak is over half a perfect crystal's. Glassy ones have 0.15 to 0.4 of it, and some lie between.", "The hybrid's gaps of these glasses can miss those of real films by about 2 eV either way. Silica's is 9.9 eV against a measured 8.9 (Afanas'ev and Stesmans, 2000), and MgO's barriers on GaN are 2.3 eV for holes and 0.1 for electrons, against a measured 1.2 and 2.8 (Supardan and colleagues, 2019)."], "against_photoemission": "This very pair wasn't compared. In the check's Ga₂O₃ on GaN, the insulator's conduction edge over the channel's valence edge is 0.38 eV below one group's measured value, and the barrier for holes is within 0.1 eV of one group's measured value. In the check's SiO₂ on GaN, the barrier for holes is within 0.1 eV of the median of 2 series of measurements (whose values span 1.2 eV). Nitrogen moves the valence edge, and this design may miss by another amount.", "quench_ps": 13.8, "partly_crystallised": false, "strongest_bragg_peak_of_the_cations": 0.218, "barriers_ev": {"electrons": 1.32, "holes": 1.889}, "r2scan_gap_at_one_k_point_ev": 1.619, "largest_force_left_ev_angstrom": 0.12, "structure_from_learned_potential": {"lattice_angstrom": [[9.567, 5.524, 0.0], [-9.567, 5.524, 0.0], [0.0, 0.0, 50.076]], "sites_fractional": [["Ga", 0.0086, 0.5012, 0.5609], ["Ga", 0.1657, 0.8288, 0.559], ["Ga", 1.0, 0.0006, 0.5591], ["Ga", 0.1678, 0.3336, 0.5617], ["Ga", 0.3361, 0.6692, 0.5609], ["Ga", 0.3346, 0.1592, 0.5599], ["Ga", 0.5068, 0.5, 0.5641], ["Ga", 0.6676, 0.8353, 0.5572], ["Ga", 0.499, 0.001, 0.5588], ["Ga", 0.6729, 0.3352, 0.56], ["Ga", 0.8214, 0.6574, 0.5588], ["Ga", 0.8335, 0.1656, 0.5602], ["N", 0.1706, 0.6678, 0.5465], ["N", 0.3305, 0.9954, 0.5461], ["N", 0.1698, 0.1672, 0.548], ["N", 0.335, 0.499, 0.5486], ["N", 0.5013, 0.8366, 0.5466], ["N", 0.5023, 0.3316, 0.5488], ["N", 0.6607, 0.6673, 0.5461], ["N", 0.8346, 0.0024, 0.546], ["N", 0.6686, 0.167, 0.5475], ["N", 0.8406, 0.4995, 0.5472], ["N", 0.9951, 0.8279, 0.5489], ["N", 0.0007, 0.3297, 0.5484], ["Ga", 0.1676, 0.6666, 0.5082], ["Ga", 0.333, 0.9997, 0.5077], ["Ga", 0.1676, 0.1679, 0.5087], ["Ga", 0.3341, 0.5, 0.5096], ["Ga", 0.4992, 0.833, 0.5081], ["Ga", 0.5004, 0.3342, 0.5093], ["Ga", 0.6646, 0.6658, 0.5079], ["Ga", 0.8334, 0.0007, 0.5077], ["Ga", 0.6672, 0.1668, 0.5084], ["Ga", 0.8349, 0.4997, 0.5084], ["Ga", 0.9992, 0.8324, 0.5087], ["Ga", 0.0007, 0.333, 0.5089], ["N", 0.0, 0.5, 0.4957], ["N", 0.1667, 0.8333, 0.4957], ["N", 0.0, 0.0, 0.4957], ["N", 0.1667, 0.3333, 0.4957], ["N", 0.3333, 0.6667, 0.4957], ["N", 0.3333, 0.1667, 0.4957], ["N", 0.5, 0.5, 0.4957], ["N", 0.6667, 0.8333, 0.4957], ["N", 0.5, 0.0, 0.4957], ["N", 0.6667, 0.3333, 0.4957], ["N", 0.8333, 0.6667, 0.4957], ["N", 0.8333, 0.1667, 0.4957], ["Ga", 0.0, 0.5, 0.4566], ["Ga", 0.1667, 0.8333, 0.4566], ["Ga", 0.0, 0.0, 0.4566], ["Ga", 0.1667, 0.3333, 0.4566], ["Ga", 0.3333, 0.6667, 0.4566], ["Ga", 0.3333, 0.1667, 0.4566], ["Ga", 0.5, 0.5, 0.4566], ["Ga", 0.6667, 0.8333, 0.4566], ["Ga", 0.5, 0.0, 0.4566], ["Ga", 0.6667, 0.3333, 0.4566], ["Ga", 0.8333, 0.6667, 0.4566], ["Ga", 0.8333, 0.1667, 0.4566], ["N", 0.1667, 0.6667, 0.4438], ["N", 0.3333, 1.0, 0.4438], ["N", 0.1667, 0.1667, 0.4438], ["N", 0.3333, 0.5, 0.4438], ["N", 0.5, 0.8333, 0.4438], ["N", 0.5, 0.3333, 0.4438], ["N", 0.6667, 0.6667, 0.4438], ["N", 0.8333, 1.0, 0.4438], ["N", 0.6667, 0.1667, 0.4438], ["N", 0.8333, 0.5, 0.4438], ["N", 0.0, 0.8333, 0.4438], ["N", 1.0, 0.3333, 0.4438], ["Ga", 0.1667, 0.6667, 0.4047], ["Ga", 0.3333, 1.0, 0.4047], ["Ga", 0.1667, 0.1667, 0.4047], ["Ga", 0.3333, 0.5, 0.4047], ["Ga", 0.5, 0.8333, 0.4047], ["Ga", 0.5, 0.3333, 0.4047], ["Ga", 0.6667, 0.6667, 0.4047], ["Ga", 0.8333, 1.0, 0.4047], ["Ga", 0.6667, 0.1667, 0.4047], ["Ga", 0.8333, 0.5, 0.4047], ["Ga", 0.0, 0.8333, 0.4047], ["Ga", 1.0, 0.3333, 0.4047], ["N", 0.0, 0.5, 0.3919], ["N", 0.1667, 0.8333, 0.3919], ["N", 0.0, 0.0, 0.3919], ["N", 0.1667, 0.3333, 0.3919], ["N", 0.3333, 0.6667, 0.3919], ["N", 0.3333, 0.1667, 0.3919], ["N", 0.5, 0.5, 0.3919], ["N", 0.6667, 0.8333, 0.3919], ["N", 0.5, 0.0, 0.3919], ["N", 0.6667, 0.3333, 0.3919], ["N", 0.8333, 0.6667, 0.3919], ["N", 0.8333, 0.1667, 0.3919], ["Ga", 0.0, 0.5, 0.3528], ["Ga", 0.1667, 0.8333, 0.3528], ["Ga", 0.0, 0.0, 0.3528], ["Ga", 0.1667, 0.3333, 0.3528], ["Ga", 0.3333, 0.6667, 0.3528], ["Ga", 0.3333, 0.1667, 0.3528], ["Ga", 0.5, 0.5, 0.3528], ["Ga", 0.6667, 0.8333, 0.3528], ["Ga", 0.5, 0.0, 0.3528], ["Ga", 0.6667, 0.3333, 0.3528], ["Ga", 0.8333, 0.6667, 0.3528], ["Ga", 0.8333, 0.1667, 0.3528], ["N", 0.1667, 0.6667, 0.3401], ["N", 0.3333, 1.0, 0.3401], ["N", 0.1667, 0.1667, 0.3401], ["N", 0.3333, 0.5, 0.3401], ["N", 0.5, 0.8333, 0.3401], ["N", 0.5, 0.3333, 0.3401], ["N", 0.6667, 0.6667, 0.3401], ["N", 0.8333, 1.0, 0.3401], ["N", 0.6667, 0.1667, 0.3401], ["N", 0.8333, 0.5, 0.3401], ["N", 0.0, 0.8333, 0.3401], ["N", 1.0, 0.3333, 0.3401], ["H", 0.3333, 1.0, 0.3197], ["H", 0.1667, 0.1667, 0.3197], ["H", 0.3333, 0.5, 0.3197], ["H", 0.5, 0.8333, 0.3197], ["H", 0.6667, 0.6667, 0.3197], ["H", 0.6667, 0.1667, 0.3197], ["H", 0.8333, 0.5, 0.3197], ["H", 0.0, 0.8333, 0.3197], ["H", 1.0, 0.3333, 0.3197], ["Ga", 0.9963, 0.4959, 0.998], ["Ga", 0.167, 0.8354, 0.0013], ["Ga", 0.0025, 0.0028, 0.9994], ["Ga", 0.1683, 0.3351, 0.0002], ["Ga", 0.3405, 0.6731, 0.9994], ["Ga", 0.3367, 0.1679, 0.0021], ["Ga", 0.5081, 0.5029, 0.0004], ["Ga", 0.6714, 0.8366, 0.002], ["Ga", 0.502, 0.0024, 0.0015], ["Ga", 0.6709, 0.3341, 0.0001], ["Ga", 0.8394, 0.6716, 0.9983], ["Ga", 0.8368, 0.1651, 0.9998], ["N", 0.1678, 0.6648, 0.0108], ["N", 0.3343, 0.0008, 0.0139], ["N", 0.1696, 0.1675, 0.0129], ["N", 0.3397, 0.5057, 0.0117], ["N", 0.5019, 0.8365, 0.0136], ["N", 0.5039, 0.3352, 0.0133], ["N", 0.671, 0.6682, 0.0128], ["N", 0.8386, 0.0014, 0.0135], ["N", 0.6692, 0.1655, 0.0138], ["N", 0.8349, 0.5032, 0.0125], ["N", 0.0032, 0.8379, 0.0132], ["N", 0.0037, 0.3357, 0.0132], ["Ga", 0.1662, 0.6653, 0.051], ["Ga", 0.3334, 1.0, 0.0525], ["Ga", 0.1664, 0.1663, 0.0519], ["Ga", 0.3343, 0.5009, 0.0513], ["Ga", 0.5001, 0.8338, 0.0523], ["Ga", 0.5013, 0.3339, 0.0521], ["Ga", 0.6679, 0.6665, 0.0517], ["Ga", 0.8347, 0.0011, 0.052], ["Ga", 0.6675, 0.1667, 0.0521], ["Ga", 0.8338, 0.5008, 0.0513], ["Ga", 0.9997, 0.8339, 0.0517], ["Ga", 0.0003, 0.3339, 0.0516], ["N", 0.0, 0.5, 0.0646], ["N", 0.1667, 0.8333, 0.0646], ["N", 0.0, 0.0, 0.0646], ["N", 0.1667, 0.3333, 0.0646], ["N", 0.3333, 0.6667, 0.0646], ["N", 0.3333, 0.1667, 0.0646], ["N", 0.5, 0.5, 0.0646], ["N", 0.6667, 0.8333, 0.0646], ["N", 0.5, 0.0, 0.0646], ["N", 0.6667, 0.3333, 0.0646], ["N", 0.8333, 0.6667, 0.0646], ["N", 0.8333, 0.1667, 0.0646], ["Ga", 0.0, 0.5, 0.1037], ["Ga", 0.1667, 0.8333, 0.1037], ["Ga", 0.0, 0.0, 0.1037], ["Ga", 0.1667, 0.3333, 0.1037], ["Ga", 0.3333, 0.6667, 0.1037], ["Ga", 0.3333, 0.1667, 0.1037], ["Ga", 0.5, 0.5, 0.1037], ["Ga", 0.6667, 0.8333, 0.1037], ["Ga", 0.5, 0.0, 0.1037], ["Ga", 0.6667, 0.3333, 0.1037], ["Ga", 0.8333, 0.6667, 0.1037], ["Ga", 0.8333, 0.1667, 0.1037], ["N", 0.1667, 0.6667, 0.1165], ["N", 0.3333, 1.0, 0.1165], ["N", 0.1667, 0.1667, 0.1165], ["N", 0.3333, 0.5, 0.1165], ["N", 0.5, 0.8333, 0.1165], ["N", 0.5, 0.3333, 0.1165], ["N", 0.6667, 0.6667, 0.1165], ["N", 0.8333, 1.0, 0.1165], ["N", 0.6667, 0.1667, 0.1165], ["N", 0.8333, 0.5, 0.1165], ["N", 0.0, 0.8333, 0.1165], ["N", 1.0, 0.3333, 0.1165], ["Ga", 0.1667, 0.6667, 0.1556], ["Ga", 0.3333, 1.0, 0.1556], ["Ga", 0.1667, 0.1667, 0.1556], ["Ga", 0.3333, 0.5, 0.1556], ["Ga", 0.5, 0.8333, 0.1556], ["Ga", 0.5, 0.3333, 0.1556], ["Ga", 0.6667, 0.6667, 0.1556], ["Ga", 0.8333, 1.0, 0.1556], ["Ga", 0.6667, 0.1667, 0.1556], ["Ga", 0.8333, 0.5, 0.1556], ["Ga", 0.0, 0.8333, 0.1556], ["Ga", 1.0, 0.3333, 0.1556], ["N", 0.0, 0.5, 0.1684], ["N", 0.1667, 0.8333, 0.1684], ["N", 0.0, 0.0, 0.1684], ["N", 0.1667, 0.3333, 0.1684], ["N", 0.3333, 0.6667, 0.1684], ["N", 0.3333, 0.1667, 0.1684], ["N", 0.5, 0.5, 0.1684], ["N", 0.6667, 0.8333, 0.1684], ["N", 0.5, 0.0, 0.1684], ["N", 0.6667, 0.3333, 0.1684], ["N", 0.8333, 0.6667, 0.1684], ["N", 0.8333, 0.1667, 0.1684], ["Ga", 0.0, 0.5, 0.2075], ["Ga", 0.1667, 0.8333, 0.2075], ["Ga", 0.0, 0.0, 0.2075], ["Ga", 0.1667, 0.3333, 0.2075], ["Ga", 0.3333, 0.6667, 0.2075], ["Ga", 0.3333, 0.1667, 0.2075], ["Ga", 0.5, 0.5, 0.2075], ["Ga", 0.6667, 0.8333, 0.2075], ["Ga", 0.5, 0.0, 0.2075], ["Ga", 0.6667, 0.3333, 0.2075], ["Ga", 0.8333, 0.6667, 0.2075], ["Ga", 0.8333, 0.1667, 0.2075], ["N", 0.1667, 0.6667, 0.2202], ["N", 0.3333, 1.0, 0.2202], ["N", 0.1667, 0.1667, 0.2202], ["N", 0.3333, 0.5, 0.2202], ["N", 0.5, 0.8333, 0.2202], ["N", 0.5, 0.3333, 0.2202], ["N", 0.6667, 0.6667, 0.2202], ["N", 0.8333, 1.0, 0.2202], ["N", 0.6667, 0.1667, 0.2202], ["N", 0.8333, 0.5, 0.2202], ["N", 0.0, 0.8333, 0.2202], ["N", 1.0, 0.3333, 0.2202], ["H", 0.3333, 1.0, 0.2406], ["H", 0.1667, 0.1667, 0.2406], ["H", 0.3333, 0.5, 0.2406], ["H", 0.5, 0.8333, 0.2406], ["H", 0.6667, 0.6667, 0.2406], ["H", 0.6667, 0.1667, 0.2406], ["H", 0.8333, 0.5, 0.2406], ["H", 0.0, 0.8333, 0.2406], ["H", 1.0, 0.3333, 0.2406], ["Ga", 0.9231, 0.095, 0.9419], ["Si", 0.7363, 0.4847, 0.6118], ["O", 0.2591, 0.3023, 0.8725], ["O", 0.5971, 0.1182, 0.7658], ["O", 0.4814, 0.3846, 0.713], ["O", 0.371, 0.1884, 0.9635], ["Ga", 0.6406, 0.2167, 0.8963], ["Ga", 0.3212, 0.3189, 0.9492], ["O", 0.4209, 0.257, 0.6667], ["Ga", 0.2944, 0.4644, 0.8911], ["Ga", 0.3583, 0.4747, 0.7181], ["O", 0.6654, 0.0793, 0.8843], ["Si", 0.9471, 0.2213, 0.8333], ["Ga", 0.6525, 0.1485, 0.6161], ["O", 0.6588, 0.3467, 0.7373], ["O", 0.2458, 0.3189, 0.6978], ["N", 0.0453, 0.9962, 0.8681], ["O", 0.6856, 0.865, 0.5948], ["O", 0.0113, 0.1229, 0.8243], ["Si", 0.1408, 0.9392, 0.8851], ["O", 0.404, 0.8837, 0.7853], ["O", 0.707, 0.3316, 0.5975], ["Si", 0.4611, 0.9558, 0.7577], ["Si", 0.5876, 0.3196, 0.6586], ["Ga", 0.0726, 0.6473, 0.6168], ["O", 0.5924, 0.734, 0.6533], ["O", 0.385, 0.614, 0.8705], ["O", 0.4422, 0.6264, 0.6976], ["Ga", 0.3709, 0.7763, 0.8137], ["N", 0.3196, 0.1243, 0.5984], ["Si", 0.6945, 0.9025, 0.6555], ["Si", 0.7586, 0.7, 0.8432], ["N", 0.3641, 0.6858, 0.598], ["Si", 0.7472, 0.5174, 0.8905], ["Si", 0.9993, 0.9783, 0.8357], ["O", 0.0716, 0.8498, 0.7266], ["O", 0.3823, 0.7313, 0.9616], ["O", 0.4958, 0.1604, 0.9207], ["O", 0.3221, 0.9536, 0.6414], ["Ga", 0.4105, 0.2691, 0.8884], ["O", 0.8577, 0.7005, 0.9628], ["Si", 0.4329, 0.6529, 0.6664], ["O", 0.1179, 0.7922, 0.8682], ["O", 0.7751, 0.6524, 0.8726], ["N", 0.4, 0.3983, 0.9156], ["O", 0.1763, 0.3289, 0.6006], ["Ga", 0.3069, 0.8412, 0.9453], ["Ga", 0.4579, 0.5613, 0.7801], ["O", 0.4976, 0.8348, 0.8388], ["O", 0.8419, 0.3202, 0.7644], ["Si", 0.3463, 0.2544, 0.6952], ["O", 0.2976, 0.0733, 0.8866], ["Ga", 0.648, 0.9793, 0.7128], ["O", 0.9537, 0.223, 0.8665], ["Si", 0.2319, 0.9425, 0.7168], ["O", 0.6622, 0.8452, 0.9662], ["Ga", 0.3063, 0.2726, 0.6081], ["O", 0.4587, 0.0082, 0.9639], ["O", 0.9508, 0.4589, 0.9623], ["Si", 0.8219, 0.3088, 0.9524], ["O", 0.0526, 0.2236, 0.9148], ["O", 0.8163, 0.2965, 0.9187], ["O", 0.8405, 0.965, 0.639], ["O", 0.6242, 0.4376, 0.636], ["O", 0.508, 0.4788, 0.9628], ["Si", 0.7054, 0.2353, 0.744], ["O", 0.8897, 0.5929, 0.6211], ["O", 0.6324, 0.6024, 0.7829], ["O", 0.9715, 0.5301, 0.7265], ["O", 0.0054, 0.0061, 0.9613], ["Ga", 0.9316, 0.6735, 0.7297], ["O", 0.5348, 0.6653, 0.9277], ["N", 0.4861, 0.0032, 0.5972], ["O", 0.067, 0.8761, 0.9136], ["Ga", 0.1565, 0.5194, 0.8037], ["O", 0.1303, 0.4885, 0.8944], ["Si", 0.5054, 0.1679, 0.9523], ["O", 0.6239, 0.2058, 0.648], ["O", 0.1024, 0.5154, 0.77], ["O", 0.1738, 0.6863, 0.8195], ["Ga", 0.9699, 0.3226, 0.8995], ["O", 0.35, 0.5994, 0.8031], ["Ga", 0.7293, 0.246, 0.8002], ["Si", 0.5366, 0.7873, 0.9457], ["Ga", 0.3114, 0.5169, 0.6131], ["Ga", 0.7481, 0.5406, 0.7931], ["O", 0.2751, 0.1007, 0.7079], ["Ga", 0.0625, 0.7559, 0.8314], ["Si", 0.8338, 0.9973, 0.6075], ["O", 0.0648, 0.5141, 0.5952], ["O", 0.0411, 0.3792, 0.8239], ["Si", 0.9616, 0.4912, 0.7576], ["O", 0.3447, 0.4799, 0.753], ["O", 0.8128, 0.9884, 0.9143], ["O", 0.5296, 0.8852, 0.7388], ["O", 0.3447, 0.9684, 0.7405], ["O", 0.0855, 0.9196, 0.8189], ["O", 0.5942, 0.65, 0.8398], ["O", 0.2464, 0.7618, 0.914], ["Ga", 0.0785, 0.1622, 0.8816], ["O", 0.6641, 0.3589, 0.8029], ["O", 0.6939, 0.5465, 0.9196], ["Si", 0.526, 0.7308, 0.8571], ["O", 0.7906, 0.1603, 0.8208], ["O", 0.8481, 0.6416, 0.8245], ["O", 0.1657, 0.8463, 0.9643], ["O", 0.3932, 0.7773, 0.6642], ["O", 0.6389, 0.8299, 0.879], ["O", 0.8337, 0.8623, 0.8348], ["Si", 0.273, 0.8198, 0.6619], ["Si", 0.6695, 0.9537, 0.8999], ["N", 0.843, 0.1745, 0.9629], ["O", 0.8095, 0.1333, 0.5993], ["Si", 0.5527, 0.5311, 0.9314], ["O", 0.7015, 0.5603, 0.5875], ["O", 0.3316, 0.517, 0.6491], ["O", 0.8982, 0.5902, 0.7692], ["O", 0.6158, 0.9676, 0.6377], ["O", 0.9028, 0.5314, 0.8926], ["O", 0.4387, 0.4535, 0.5999], ["O", 0.1354, 0.6898, 0.6504], ["O", 0.752, 0.6049, 0.719], ["O", 0.7314, 0.1635, 0.7191], ["O", 0.1815, 0.3248, 0.9644], ["Si", 0.3257, 0.9815, 0.6095], ["Ga", 0.0067, 0.8443, 0.9477], ["O", 0.7278, 0.9479, 0.6862], ["Si", 0.6514, 0.4416, 0.7133], ["N", 0.6641, 0.292, 0.9632], ["Ga", 0.0945, 0.6469, 0.8954], ["O", 0.5463, 0.899, 0.9236], ["O", 0.9726, 0.0136, 0.5946], ["N", 0.6141, 0.354, 0.8799], ["Ga", 0.5106, 0.8474, 0.6099], ["O", 0.258, 0.8682, 0.6915], ["O", 0.1876, 0.8358, 0.597], ["O", 0.6809, 0.392, 0.6851]]}, "structure_after_r2scan": {"lattice_angstrom": [[9.567, 5.524, 0.0], [-9.567, 5.524, 0.0], [0.0, 0.0, 50.076]], "sites_fractional": [["Ga", 0.0065, 0.5013, 0.5611], ["Ga", 0.1634, 0.8283, 0.5592], ["Ga", 0.9972, 0.9999, 0.5596], ["Ga", 0.1657, 0.3331, 0.5616], ["Ga", 0.3345, 0.6687, 0.5609], ["Ga", 0.3323, 0.1592, 0.5599], ["Ga", 0.5052, 0.499, 0.5641], ["Ga", 0.6654, 0.835, 0.5574], ["Ga", 0.4964, 0.0007, 0.5591], ["Ga", 0.6708, 0.3348, 0.5601], ["Ga", 0.8185, 0.6562, 0.5588], ["Ga", 0.8312, 0.1649, 0.5606], ["N", 0.1686, 0.6674, 0.5466], ["N", 0.3283, 0.9952, 0.5462], ["N", 0.1669, 0.1662, 0.5481], ["N", 0.3334, 0.4986, 0.5485], ["N", 0.4995, 0.8365, 0.5467], ["N", 0.5004, 0.3308, 0.5487], ["N", 0.659, 0.6676, 0.5461], ["N", 0.8326, 0.0023, 0.5462], ["N", 0.6667, 0.1664, 0.5477], ["N", 0.8383, 0.4989, 0.5472], ["N", 0.9928, 0.8276, 0.5491], ["N", 0.9985, 0.3295, 0.5486], ["Ga", 0.1674, 0.6666, 0.5083], ["Ga", 0.3327, 0.9996, 0.5078], ["Ga", 0.1671, 0.1676, 0.5088], ["Ga", 0.3339, 0.5, 0.5096], ["Ga", 0.4991, 0.8332, 0.5081], ["Ga", 0.5001, 0.334, 0.5092], ["Ga", 0.6644, 0.666, 0.5079], ["Ga", 0.8332, 0.0008, 0.5078], ["Ga", 0.667, 0.1668, 0.5085], ["Ga", 0.8347, 0.4996, 0.5084], ["Ga", 0.9989, 0.8324, 0.5088], ["Ga", 0.0002, 0.3329, 0.509], ["N", 0.0, 0.5, 0.4957], ["N", 0.1667, 0.8333, 0.4957], ["N", 0.0, 0.0, 0.4957], ["N", 0.1667, 0.3333, 0.4957], ["N", 0.3333, 0.6667, 0.4957], ["N", 0.3333, 0.1667, 0.4957], ["N", 0.5, 0.5, 0.4957], ["N", 0.6667, 0.8333, 0.4957], ["N", 0.5, 0.0, 0.4957], ["N", 0.6667, 0.3333, 0.4957], ["N", 0.8333, 0.6667, 0.4957], ["N", 0.8333, 0.1667, 0.4957], ["Ga", 0.0, 0.5, 0.4566], ["Ga", 0.1667, 0.8333, 0.4566], ["Ga", 0.0, 0.0, 0.4566], ["Ga", 0.1667, 0.3333, 0.4566], ["Ga", 0.3333, 0.6667, 0.4566], ["Ga", 0.3333, 0.1667, 0.4566], ["Ga", 0.5, 0.5, 0.4566], ["Ga", 0.6667, 0.8333, 0.4566], ["Ga", 0.5, 0.0, 0.4566], ["Ga", 0.6667, 0.3333, 0.4566], ["Ga", 0.8333, 0.6667, 0.4566], ["Ga", 0.8333, 0.1667, 0.4566], ["N", 0.1667, 0.6667, 0.4438], ["N", 0.3333, 1.0, 0.4438], ["N", 0.1667, 0.1667, 0.4438], ["N", 0.3333, 0.5, 0.4438], ["N", 0.5, 0.8333, 0.4438], ["N", 0.5, 0.3333, 0.4438], ["N", 0.6667, 0.6667, 0.4438], ["N", 0.8333, 1.0, 0.4438], ["N", 0.6667, 0.1667, 0.4438], ["N", 0.8333, 0.5, 0.4438], ["N", 0.0, 0.8333, 0.4438], ["N", 1.0, 0.3333, 0.4438], ["Ga", 0.1667, 0.6667, 0.4047], ["Ga", 0.3333, 1.0, 0.4047], ["Ga", 0.1667, 0.1667, 0.4047], ["Ga", 0.3333, 0.5, 0.4047], ["Ga", 0.5, 0.8333, 0.4047], ["Ga", 0.5, 0.3333, 0.4047], ["Ga", 0.6667, 0.6667, 0.4047], ["Ga", 0.8333, 1.0, 0.4047], ["Ga", 0.6667, 0.1667, 0.4047], ["Ga", 0.8333, 0.5, 0.4047], ["Ga", 0.0, 0.8333, 0.4047], ["Ga", 1.0, 0.3333, 0.4047], ["N", 0.0, 0.5, 0.3919], ["N", 0.1667, 0.8333, 0.3919], ["N", 0.0, 0.0, 0.3919], ["N", 0.1667, 0.3333, 0.3919], ["N", 0.3333, 0.6667, 0.3919], ["N", 0.3333, 0.1667, 0.3919], ["N", 0.5, 0.5, 0.3919], ["N", 0.6667, 0.8333, 0.3919], ["N", 0.5, 0.0, 0.3919], ["N", 0.6667, 0.3333, 0.3919], ["N", 0.8333, 0.6667, 0.3919], ["N", 0.8333, 0.1667, 0.3919], ["Ga", 0.0, 0.5, 0.3528], ["Ga", 0.1667, 0.8333, 0.3528], ["Ga", 0.0, 0.0, 0.3528], ["Ga", 0.1667, 0.3333, 0.3528], ["Ga", 0.3333, 0.6667, 0.3528], ["Ga", 0.3333, 0.1667, 0.3528], ["Ga", 0.5, 0.5, 0.3528], ["Ga", 0.6667, 0.8333, 0.3528], ["Ga", 0.5, 0.0, 0.3528], ["Ga", 0.6667, 0.3333, 0.3528], ["Ga", 0.8333, 0.6667, 0.3528], ["Ga", 0.8333, 0.1667, 0.3528], ["N", 0.1667, 0.6667, 0.3401], ["N", 0.3333, 1.0, 0.3401], ["N", 0.1667, 0.1667, 0.3401], ["N", 0.3333, 0.5, 0.3401], ["N", 0.5, 0.8333, 0.3401], ["N", 0.5, 0.3333, 0.3401], ["N", 0.6667, 0.6667, 0.3401], ["N", 0.8333, 1.0, 0.3401], ["N", 0.6667, 0.1667, 0.3401], ["N", 0.8333, 0.5, 0.3401], ["N", 0.0, 0.8333, 0.3401], ["N", 1.0, 0.3333, 0.3401], ["H", 0.3333, 1.0, 0.3197], ["H", 0.1667, 0.1667, 0.3197], ["H", 0.3333, 0.5, 0.3197], ["H", 0.5, 0.8333, 0.3197], ["H", 0.6667, 0.6667, 0.3197], ["H", 0.6667, 0.1667, 0.3197], ["H", 0.8333, 0.5, 0.3197], ["H", 0.0, 0.8333, 0.3197], ["H", 1.0, 0.3333, 0.3197], ["Ga", 0.9928, 0.4934, 0.9978], ["Ga", 0.1649, 0.8344, 0.0009], ["Ga", 0.9999, 0.0019, 0.9992], ["Ga", 0.1658, 0.3337, 0.0001], ["Ga", 0.3374, 0.6716, 0.9994], ["Ga", 0.334, 0.1661, 0.0023], ["Ga", 0.5054, 0.5014, 0.0002], ["Ga", 0.6683, 0.8348, 0.0017], ["Ga", 0.4999, 0.0011, 0.0017], ["Ga", 0.6676, 0.3325, 0.0], ["Ga", 0.837, 0.6702, 0.9981], ["Ga", 0.8338, 0.1636, 0.9996], ["N", 0.1648, 0.6633, 0.0106], ["N", 0.3322, 0.9994, 0.0139], ["N", 0.1673, 0.1662, 0.0128], ["N", 0.3375, 0.5044, 0.0115], ["N", 0.4995, 0.8352, 0.0136], ["N", 0.5013, 0.334, 0.0133], ["N", 0.6688, 0.6668, 0.0126], ["N", 0.8358, 0.9999, 0.0132], ["N", 0.6671, 0.1646, 0.0138], ["N", 0.8324, 0.5017, 0.0124], ["N", 0.0013, 0.8371, 0.013], ["N", 0.0013, 0.3342, 0.013], ["Ga", 0.1657, 0.6651, 0.0509], ["Ga", 0.3331, 0.9997, 0.0525], ["Ga", 0.166, 0.1661, 0.0518], ["Ga", 0.3339, 0.5007, 0.0513], ["Ga", 0.4998, 0.8337, 0.0523], ["Ga", 0.5011, 0.3338, 0.0521], ["Ga", 0.6676, 0.6663, 0.0516], ["Ga", 0.8343, 0.0008, 0.0519], ["Ga", 0.6672, 0.1665, 0.052], ["Ga", 0.8334, 0.5006, 0.0512], ["Ga", 0.9995, 0.8339, 0.0516], ["Ga", 0.9999, 0.3338, 0.0515], ["N", 0.0, 0.5, 0.0646], ["N", 0.1667, 0.8333, 0.0646], ["N", 0.0, 0.0, 0.0646], ["N", 0.1667, 0.3333, 0.0646], ["N", 0.3333, 0.6667, 0.0646], ["N", 0.3333, 0.1667, 0.0646], ["N", 0.5, 0.5, 0.0646], ["N", 0.6667, 0.8333, 0.0646], ["N", 0.5, 0.0, 0.0646], ["N", 0.6667, 0.3333, 0.0646], ["N", 0.8333, 0.6667, 0.0646], ["N", 0.8333, 0.1667, 0.0646], ["Ga", 0.0, 0.5, 0.1037], ["Ga", 0.1667, 0.8333, 0.1037], ["Ga", 0.0, 0.0, 0.1037], ["Ga", 0.1667, 0.3333, 0.1037], ["Ga", 0.3333, 0.6667, 0.1037], ["Ga", 0.3333, 0.1667, 0.1037], ["Ga", 0.5, 0.5, 0.1037], ["Ga", 0.6667, 0.8333, 0.1037], ["Ga", 0.5, 0.0, 0.1037], ["Ga", 0.6667, 0.3333, 0.1037], ["Ga", 0.8333, 0.6667, 0.1037], ["Ga", 0.8333, 0.1667, 0.1037], ["N", 0.1667, 0.6667, 0.1165], ["N", 0.3333, 1.0, 0.1165], ["N", 0.1667, 0.1667, 0.1165], ["N", 0.3333, 0.5, 0.1165], ["N", 0.5, 0.8333, 0.1165], ["N", 0.5, 0.3333, 0.1165], ["N", 0.6667, 0.6667, 0.1165], ["N", 0.8333, 1.0, 0.1165], ["N", 0.6667, 0.1667, 0.1165], ["N", 0.8333, 0.5, 0.1165], ["N", 0.0, 0.8333, 0.1165], ["N", 1.0, 0.3333, 0.1165], ["Ga", 0.1667, 0.6667, 0.1556], ["Ga", 0.3333, 1.0, 0.1556], ["Ga", 0.1667, 0.1667, 0.1556], ["Ga", 0.3333, 0.5, 0.1556], ["Ga", 0.5, 0.8333, 0.1556], ["Ga", 0.5, 0.3333, 0.1556], ["Ga", 0.6667, 0.6667, 0.1556], ["Ga", 0.8333, 1.0, 0.1556], ["Ga", 0.6667, 0.1667, 0.1556], ["Ga", 0.8333, 0.5, 0.1556], ["Ga", 0.0, 0.8333, 0.1556], ["Ga", 1.0, 0.3333, 0.1556], ["N", 0.0, 0.5, 0.1684], ["N", 0.1667, 0.8333, 0.1684], ["N", 0.0, 0.0, 0.1684], ["N", 0.1667, 0.3333, 0.1684], ["N", 0.3333, 0.6667, 0.1684], ["N", 0.3333, 0.1667, 0.1684], ["N", 0.5, 0.5, 0.1684], ["N", 0.6667, 0.8333, 0.1684], ["N", 0.5, 0.0, 0.1684], ["N", 0.6667, 0.3333, 0.1684], ["N", 0.8333, 0.6667, 0.1684], ["N", 0.8333, 0.1667, 0.1684], ["Ga", 0.0, 0.5, 0.2075], ["Ga", 0.1667, 0.8333, 0.2075], ["Ga", 0.0, 0.0, 0.2075], ["Ga", 0.1667, 0.3333, 0.2075], ["Ga", 0.3333, 0.6667, 0.2075], ["Ga", 0.3333, 0.1667, 0.2075], ["Ga", 0.5, 0.5, 0.2075], ["Ga", 0.6667, 0.8333, 0.2075], ["Ga", 0.5, 0.0, 0.2075], ["Ga", 0.6667, 0.3333, 0.2075], ["Ga", 0.8333, 0.6667, 0.2075], ["Ga", 0.8333, 0.1667, 0.2075], ["N", 0.1667, 0.6667, 0.2202], ["N", 0.3333, 1.0, 0.2202], ["N", 0.1667, 0.1667, 0.2202], ["N", 0.3333, 0.5, 0.2202], ["N", 0.5, 0.8333, 0.2202], ["N", 0.5, 0.3333, 0.2202], ["N", 0.6667, 0.6667, 0.2202], ["N", 0.8333, 1.0, 0.2202], ["N", 0.6667, 0.1667, 0.2202], ["N", 0.8333, 0.5, 0.2202], ["N", 0.0, 0.8333, 0.2202], ["N", 1.0, 0.3333, 0.2202], ["H", 0.3333, 1.0, 0.2406], ["H", 0.1667, 0.1667, 0.2406], ["H", 0.3333, 0.5, 0.2406], ["H", 0.5, 0.8333, 0.2406], ["H", 0.6667, 0.6667, 0.2406], ["H", 0.6667, 0.1667, 0.2406], ["H", 0.8333, 0.5, 0.2406], ["H", 0.0, 0.8333, 0.2406], ["H", 1.0, 0.3333, 0.2406], ["Ga", 0.9145, 0.0907, 0.9414], ["Si", 0.728, 0.4817, 0.6119], ["O", 0.2484, 0.3, 0.872], ["O", 0.589, 0.1237, 0.7665], ["O", 0.4708, 0.391, 0.712], ["O", 0.3647, 0.183, 0.9638], ["Ga", 0.6272, 0.2077, 0.8966], ["Ga", 0.3141, 0.3119, 0.9492], ["O", 0.4102, 0.2564, 0.6665], ["Ga", 0.2827, 0.4591, 0.8916], ["Ga", 0.3405, 0.4724, 0.7178], ["O", 0.6555, 0.0724, 0.8842], ["Si", 0.9289, 0.2152, 0.832], ["Ga", 0.6456, 0.1465, 0.6167], ["O", 0.6439, 0.3481, 0.7368], ["O", 0.2315, 0.3145, 0.6976], ["N", 0.0344, 0.9947, 0.8675], ["O", 0.6782, 0.8623, 0.5951], ["O", 0.9922, 0.1152, 0.8236], ["Si", 0.13, 0.9379, 0.8845], ["O", 0.3973, 0.8932, 0.7874], ["O", 0.701, 0.3293, 0.5978], ["Si", 0.4539, 0.9576, 0.7592], ["Si", 0.5769, 0.3185, 0.6585], ["Ga", 0.0639, 0.6486, 0.6173], ["O", 0.5816, 0.7317, 0.6545], ["O", 0.3715, 0.6071, 0.8705], ["O", 0.4193, 0.6272, 0.6978], ["Ga", 0.357, 0.7736, 0.8144], ["N", 0.3159, 0.1255, 0.5984], ["Si", 0.6846, 0.9002, 0.6563], ["Si", 0.7447, 0.6933, 0.8434], ["N", 0.3564, 0.6846, 0.5982], ["Si", 0.7357, 0.5093, 0.8904], ["Si", 0.984, 0.973, 0.8353], ["O", 0.0668, 0.8519, 0.7265], ["O", 0.3747, 0.7261, 0.9615], ["O", 0.4835, 0.1464, 0.921], ["O", 0.3152, 0.9576, 0.6415], ["Ga", 0.3988, 0.2652, 0.8875], ["O", 0.8555, 0.6977, 0.9626], ["Si", 0.4191, 0.6507, 0.6662], ["O", 0.1042, 0.7887, 0.868], ["O", 0.7617, 0.6441, 0.8726], ["N", 0.3903, 0.3925, 0.9155], ["O", 0.17, 0.3271, 0.6005], ["Ga", 0.3041, 0.8398, 0.9446], ["Ga", 0.4433, 0.5589, 0.7799], ["O", 0.4852, 0.8285, 0.8392], ["O", 0.8325, 0.3238, 0.7628], ["Si", 0.3366, 0.2553, 0.695], ["O", 0.2882, 0.0705, 0.8853], ["Ga", 0.6367, 0.9748, 0.7144], ["O", 0.9447, 0.2262, 0.8651], ["Si", 0.2277, 0.9449, 0.7171], ["O", 0.6539, 0.8377, 0.966], ["Ga", 0.3001, 0.2717, 0.6084], ["O", 0.4544, 0.0036, 0.9643], ["O", 0.9434, 0.4533, 0.9622], ["Si", 0.8137, 0.304, 0.9522], ["O", 0.0385, 0.2202, 0.9138], ["O", 0.8045, 0.291, 0.9186], ["O", 0.8301, 0.96, 0.6397], ["O", 0.6136, 0.4348, 0.6355], ["O", 0.5, 0.474, 0.9626], ["Si", 0.693, 0.2388, 0.7435], ["O", 0.8802, 0.5925, 0.6212], ["O", 0.6169, 0.5982, 0.7823], ["O", 0.9586, 0.5322, 0.7253], ["O", 0.9985, 0.0035, 0.9611], ["Ga", 0.9212, 0.6771, 0.7289], ["O", 0.5261, 0.6595, 0.9274], ["N", 0.4803, 0.0022, 0.5975], ["O", 0.0589, 0.8788, 0.9133], ["Ga", 0.1412, 0.5184, 0.8028], ["O", 0.1201, 0.4865, 0.8945], ["Si", 0.4981, 0.1617, 0.9525], ["O", 0.6145, 0.205, 0.6483], ["O", 0.0926, 0.5269, 0.7692], ["O", 0.1595, 0.6824, 0.8198], ["Ga", 0.9573, 0.3213, 0.8986], ["O", 0.335, 0.5981, 0.8024], ["Ga", 0.71, 0.2369, 0.7992], ["Si", 0.5283, 0.7809, 0.9455], ["Ga", 0.3059, 0.5157, 0.6129], ["Ga", 0.7356, 0.5399, 0.7924], ["O", 0.273, 0.1046, 0.7089], ["Ga", 0.0466, 0.7515, 0.8315], ["Si", 0.8259, 0.9936, 0.6081], ["O", 0.056, 0.515, 0.5959], ["O", 0.0165, 0.3688, 0.8198], ["Si", 0.9496, 0.4945, 0.7564], ["O", 0.3305, 0.4767, 0.7528], ["O", 0.801, 0.9797, 0.9146], ["O", 0.528, 0.8865, 0.742], ["O", 0.3406, 0.9675, 0.7405], ["O", 0.0688, 0.9135, 0.8183], ["O", 0.58, 0.6421, 0.8398], ["O", 0.2367, 0.7611, 0.9135], ["Ga", 0.0668, 0.1614, 0.8805], ["O", 0.6566, 0.3592, 0.802], ["O", 0.6842, 0.539, 0.9195], ["Si", 0.513, 0.7239, 0.8573], ["O", 0.7704, 0.1511, 0.8202], ["O", 0.834, 0.6366, 0.8242], ["O", 0.1627, 0.8453, 0.9638], ["O", 0.3785, 0.7731, 0.6618], ["O", 0.627, 0.8214, 0.8792], ["O", 0.8189, 0.8556, 0.8352], ["Si", 0.2635, 0.8231, 0.6617], ["Si", 0.659, 0.9468, 0.8998], ["N", 0.8343, 0.1691, 0.9626], ["O", 0.803, 0.1303, 0.5998], ["Si", 0.5431, 0.5248, 0.9311], ["O", 0.6945, 0.5555, 0.587], ["O", 0.3238, 0.5128, 0.6489], ["O", 0.8843, 0.5924, 0.768], ["O", 0.6084, 0.9668, 0.6382], ["O", 0.8929, 0.5254, 0.8918], ["O", 0.4318, 0.4515, 0.5995], ["O", 0.1203, 0.697, 0.6511], ["O", 0.741, 0.6085, 0.7185], ["O", 0.7077, 0.159, 0.7186], ["O", 0.1749, 0.3197, 0.9642], ["Si", 0.3201, 0.9824, 0.6095], ["Ga", 0.0031, 0.8435, 0.9476], ["O", 0.7151, 0.9462, 0.6871], ["Si", 0.64, 0.4453, 0.7128], ["N", 0.6564, 0.2881, 0.9631], ["Ga", 0.0854, 0.6441, 0.895], ["O", 0.5353, 0.8922, 0.9236], ["O", 0.9643, 0.009, 0.5951], ["N", 0.6021, 0.346, 0.8802], ["Ga", 0.5027, 0.8459, 0.6103], ["O", 0.257, 0.8734, 0.6916], ["O", 0.1827, 0.8365, 0.5971], ["O", 0.6698, 0.3938, 0.6849]]}, "definitions": "The barrier for holes is the channel's valence edge less the insulator's, and that for electrons is the insulator's conduction edge less the channel's. By our own rule, the glass's valence edge passes over one filled level for every 20 anions, which in oxides usually puts it 0.2 to 0.7 eV under the highest, and with nitrogen can put it further. Its conduction edge passes over up to as many empty levels that are spread over fewer than ten atoms.", "run_times": ["r²SCAN and HSE06 on the channel's crystal (4 atoms): 11 s on 16 vCPUs (Intel Xeon).", "melt, quench and vibrations of the glass with PET-MAD, 6 runs (123 atoms): 1,172 to 3,433 s each on 4 vCPUs (AMD EPYC, Intel Xeon).", "r²SCAN relaxation of the glass in the DFT code, 6 runs (123 atoms): 211 to 495 s each on 16 vCPUs (AMD EPYC, Intel Xeon).", "levels of the glass in the DFT code, once with HSE06 and twice with dielectric-dependent PBE0, 6 runs (123 atoms): 395 to 811 s each on 16 vCPUs (AMD EPYC, Intel Xeon).", "melt and quench of the insulator on the channel with PET-MAD, 10 runs (305 atoms): 1,363 to 1,988 s each on 16 vCPUs (AMD EPYC).", "r²SCAN relaxation of the stack in the DFT code, 10 runs (395 atoms): 344 to 1,067 s each on 16 vCPUs (Intel Xeon)."]}